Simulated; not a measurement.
{"formula": "VCr2", "space_group": "I4/mmm", "property": "plasma frequency and Fermi velocity", "method": {"name": "r²SCAN", "program": "The DFT code and BoltzTraP2 26.3.1", "known_error": "In our tests on 28 metals, its plasma frequencies missed the measured ones by 13% in the median and were mostly too high, most of all in the magnets Fe and FeSn, at 1.7 and 2.6 times the measured."}, "notes": ["BoltzTraP2 interpolated the bands from 4332 irreducible k-points. The sums over the Fermi surface are at 300 K, without spin–orbit coupling. The plasma frequency is Drude's, unscreened. All electrons are taken to have one mean free path λ, which isn't calculated. Correlations that make electrons heavier are left out.", "These are the figures of the magnetic order that is given, and can change much with that order.", "The remaining notes are on the crystal's structure and ground state.", "r²SCAN puts the magnetic metals Cr, Fe and Co too low in energy beside many of their compounds, so one that has been made can seem unstable, most of all where that element is among its competing phases.", "r²SCAN can give a metal moments that are too large, or that the real one lacks, and can choose the wrong order."], "values": {"plasma_frequency_eV": 5.15, "rms_fermi_velocity_1e5_m_per_s": 4.49, "resistivity_times_mean_free_path_1e-16_ohm_m2": 8.87, "lowest_plasma_frequency_eV": 4.38, "highest_plasma_frequency_eV": 5.49, "resistivity_times_mean_free_path_along_best_axis_1e-16_ohm_m2": 7.58, "resistivity_times_mean_free_path_along_worst_axis_1e-16_ohm_m2": 13.4}, "structure": {"cell": {"a": 2.934, "c": 8.89}, "sites": [["V", "2a", 0, 0, 0], ["Cr", "4e", 0, 0, 0.3311]], "relaxed_in": "r²SCAN", "starting_structure": "a calculated one from the Open Quantum Materials Database"}, "ground_state": {"method": "r²SCAN", "program": "dft", "energy_above_hull_meV_per_atom": 32, "magnetic_order": "antiferromagnetic"}, "notes_on_the_results": {"notes": ["The plasma frequency is 5.49 eV in the ab plane and 4.38 along c, with a root mean square of 5.15. On their own k-mesh, these sums have 0.64 states per eV and atom at the Fermi level.", "The resistivity times λ is 7.58 × 10⁻¹⁶ Ω m² in the ab plane and 13.4 along c, with a harmonic mean of 8.87."]}, "run_times": {"this_property": ["r²SCAN single point with band energies (6 atoms, 1,152 k-points, bands at 105 k-points, spin-polarised): 17 s on 4 vCPUs (AMD EPYC).", "r²SCAN single point with band energies, 13 runs (6 atoms, 1,152 k-points, spin-polarised): from 10 s (bands at 243 k-points) to 21 s (bands at 866 k-points) on 16 vCPUs, summing to 3.0 min.", "BoltzTraP2, band interpolation and Boltzmann transport, 4 runs (6 atoms, 12 bands): from 8 s (105 irreducible k-points) to 25 s (1,598 irreducible k-points) on 4 vCPUs (AMD EPYC), summing to 51 s.", "BoltzTraP2, band interpolation and Boltzmann transport (6 atoms, 12 bands, 4,332 irreducible k-points): 1.7 min on 32 vCPUs (AMD EPYC).", "Together these used 1.8 vCPU-hours."]}}